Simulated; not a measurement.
{"formula": "Y3PdIn3Ge2", "space_group": "P-62m", "property": "plasma frequency and Fermi velocity", "method": {"name": "r²SCAN", "program": "The DFT code and BoltzTraP2 26.3.1", "known_error": "In our tests on 28 metals, its plasma frequencies missed the measured ones by 13% in the median and were mostly too high, most of all in the magnets Fe and FeSn, at 1.7 and 2.6 times the measured."}, "notes": ["BoltzTraP2 interpolated the bands from 231 irreducible k-points. The sums over the Fermi surface are at 300 K, without spin–orbit coupling. The plasma frequency is Drude's, unscreened. All electrons are taken to have one mean free path λ, which isn't calculated. Correlations that make electrons heavier are left out."], "structure": {"cell": {"a": 7.316, "c": 4.319}, "sites": [["Y", "3f", 0.4106, 0, 0], ["Pd", "1a", 0, 0, 0], ["In", "3g", 0.7567, 0, 0.5], ["Ge", "2d", "1/3", "2/3", 0.5]], "relaxed_in": "r²SCAN", "starting_structure": "a calculated one from the Alexandria database"}, "values": {"plasma_frequency_eV": 3.16, "rms_fermi_velocity_1e5_m_per_s": 4.43, "resistivity_times_mean_free_path_1e-16_ohm_m2": 23.4, "lowest_plasma_frequency_eV": 2.88, "highest_plasma_frequency_eV": 3.28, "resistivity_times_mean_free_path_along_best_axis_1e-16_ohm_m2": 22.3, "resistivity_times_mean_free_path_along_worst_axis_1e-16_ohm_m2": 25.8}, "ground_state": {"method": "r²SCAN", "program": "dft", "energy_above_hull_meV_per_atom": 6, "magnetic_order": "none"}, "notes_on_the_results": {"notes": ["The plasma frequency is 3.28 eV in the ab plane and 2.88 along c, with a root mean square of 3.16. On their own k-mesh, these sums have 0.43 states per eV and atom at the Fermi level.", "The resistivity times λ is 22.3 × 10⁻¹⁶ Ω m² in the ab plane and 25.8 along c, with a harmonic mean of 23.4."]}, "run_times": {"this_property": ["r²SCAN single point with band energies, 2 runs (9 atoms, 243 k-points): 32 s (bands at 48 k-points) and 46 s (bands at 96 k-points) on 4 vCPUs (Intel Xeon).", "r²SCAN single point with band energies, 3 runs (9 atoms, 243 k-points): from 17 s (bands at 231 k-points) to 28 s (bands at 320 k-points) on 16 vCPUs (AMD EPYC), summing to 67 s.", "BoltzTraP2, band interpolation and Boltzmann transport, 3 runs (9 atoms, 6 bands): from 4 s (48 irreducible k-points) to 5 s (231 irreducible k-points) on 4 vCPUs (AMD EPYC), summing to 13 s.", "Together these used 24 vCPU-minutes."]}}